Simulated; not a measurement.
{"formula": "Ba2In5P5", "space_group": "Pnma", "property": "point defect", "of": {"defect": "Si on P's site", "site": ["P", "4c", 0.3025, 0.25, 0.1249]}, "method": {"name": "r²SCAN+rVV10 supercell at one k-point, searched from several starting structures in PBEsol, corrected for its size, and set against HSE06's band edges", "program": "VASP 6.6.1, with our DFT code for the band edges and the permittivity, and pydefect 0.10.1 for the correction", "known_error": "Twenty-four acceptors' levels were 0.26 eV from measured ones on average, and mostly too deep; formation energies were 0.5 eV off for Schottky and Frenkel pairs, nearly all in halides, and a like calculation of neutral oxygen vacancies was 0.8 eV off."}, "notes": ["Charges from +1 to −1 were calculated, in a supercell of 144 atoms whose images lie 12.5 Å apart. There, at one mean-value k-point, away from Γ, VASP relaxed twelve defect structures with PBEsol, and then, with r²SCAN+rVV10, the best at each charge that the defect held. A relaxation stops, often at its first step in the second functional, once it is predicted to gain under 4 meV more in the first or 8 meV in the second, and that gain is counted. One that runs out of steps may have up to 50 meV left. The size correction (after Kumagai and Oba) uses a static permittivity of 18 to 22 by axis. Of three sites it is on the one that is lowest at a charge of −1, by 0.25 and 0.52 eV in PBEsol. Its other charges were started only there, and on another site its levels may differ. Of the five sites that P has, only three were calculated.", "Only the nearest neighbours are listed, so longer bonds may be left out."], "caution": "Some of these results are doubtful; see the notes after them.", "structure": {"cell": {"a": 17.316, "b": 4.17, "c": 17.519}, "sites": [["Ba", "4c", 0.0196, 0.25, 0.1216], ["Ba", "4c", 0.0415, 0.25, 0.63], ["In", "4c", 0.1576, 0.25, 0.3102], ["In", "4c", 0.1717, 0.25, 0.9412], ["In", "4c", 0.2897, 0.25, 0.6258], ["In", "4c", 0.3134, 0.25, 0.2767], ["In", "4c", 0.3298, 0.25, 0.9725], ["P", "4c", 0.084, 0.25, 0.4412], ["P", "4c", 0.1046, 0.25, 0.8088], ["P", "4c", 0.3025, 0.25, 0.1249], ["P", "4c", 0.3849, 0.25, 0.5116], ["P", "4c", 0.3917, 0.25, 0.7353]], "relaxed_in": "r²SCAN+rVV10", "starting_structure": "a measured one from the Crystallography Open Database"}, "values": {"host_band_gap_eV": 0.86, "stable_charges": [0, -1], "transition_levels": [{"charges": "0/-1", "above_valence_band_eV": 0.03, "below_conduction_band_eV": 0.83, "kind": "shallow acceptor"}], "formation_energy_with_fermi_level_at_valence_band_top_eV": {"0": 0.69, "-1": 0.71}, "formation_energy_with_fermi_level_in_mid_gap_eV": 0.29, "growth_for_these_energies": {"favours_the_defect": "most", "chemical_potentials_from_elements_at_0_K_eV": {"Si": 0.0, "P": -0.69}, "in_equilibrium_with": ["elemental Si", "solid BaIn₂P₂ from the Materials Project", "solid BaIn₄ from the Materials Project"]}}, "ground_state": {"method": "r²SCAN+rVV10", "program": "our DFT code", "energy_above_hull_meV_per_atom": 0, "magnetic_order": "none"}, "notes_on_the_results": {"notes": ["Aligned by the mean electrostatic potential, HSE06's valence-band top lies 0.15 eV below r²SCAN+rVV10's, and its conduction-band bottom 0.14 eV above r²SCAN+rVV10's, whose gap is 0.57 eV with the supercell's settings. Unless it is said below, a deep level stays put while those edges move, so its depth changes by that edge's shift.", "The level (0/−1) is shallow: no deeper state of its hole was found by a search that began in PBEsol, and a hydrogen-like model with a calculated band mass of 0.74 free-electron masses binds it by roughly 0.025 eV.", "At a charge of −1, it has 4 In at 2.61 to 2.66 Å, where P had 4 In at 2.63 to 2.71 Å.", "With the Fermi level at the valence-band top, the formation energy is 2.75 eV at a charge of +1. By these runs that charge is never stable, and in a larger cell the defect may not keep it.", "With the Fermi level less than 0.14 eV below the conduction-band bottom its energy is below zero, so it would form until it had pushed the Fermi level back.", "The remaining notes are on the crystal's structure and ground state.", "At its size, the gap in r²SCAN+rVV10 is typically 20 to 40% too narrow, by our tests, and can be under half the real one."]}, "run_times": {"this_property": ["Our DFT code, r²SCAN single point (48 atoms, 8 k-points): 37 s on 4 vCPUs (AMD EPYC).", "Our DFT code, r²SCAN single point (48 atoms, 40 k-points): 25 s on 16 vCPUs (AMD EPYC).", "Our DFT code, r²SCAN single point with band energies, 2 runs (48 atoms, 24 k-points): 30 s (bands at 5 k-points) and 77 s (bands at 68 k-points) on 16 vCPUs (AMD EPYC).", "Our DFT code, HSE06 single point with band energies (48 atoms, 5 k-points, bands at 1 k-point): 4.8 min on 32 vCPUs (AMD EPYC).", "Our DFT code, r²SCAN single point with band energies (48 atoms, 24 k-points, bands at 4 k-points): 43 s on 4 vCPUs (Intel Xeon 6975P-C).", "Our DFT code, r²SCAN DFPT Γ-point phonons, permittivity and Born charges with their ground state (48 atoms, 40 k-points, further k-points of its own for the field's response): 27 min on 16 vCPUs (AMD EPYC).", "pydefect, finite-size charge corrections, 12 runs: 2 to 3 s each on 4 vCPUs, summing to 27 s.", "Its runs, timed or not, include those on the perfect crystal, and any on an element, but not those behind its hull of competing phases."]}}